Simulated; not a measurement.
{"formula": "Cs3Cr2Br9", "space_group": "P6_3/mmc", "property": "band gap and magnetic moments under pressure", "method": {"name": "r²SCAN+U+rVV10 (U = 1 eV on Cr), from cells of slightly less and more volume with the shape and atoms relaxed, at 0 K", "program": "dft", "known_error": "In our tests of r²SCAN on nine mostly stiff crystals without moments, the gap's dE/d ln V was on average 1.0 eV from the measured one and its dE/dP 7 meV per GPa, though a soft crystal's error per GPa can be many times that, and those tests say nothing of a magnet's slopes."}, "notes": ["The remaining notes are on the crystal's structure and ground state.", "In our tests on five chlorides and bromides, the gap in r²SCAN with a U was up to 1.5 eV too narrow.", "r²SCAN+U+rVV10 can choose the wrong magnetic order, or give one to a crystal that really has none."], "caution": "Some of these results are doubtful; see the notes after them.", "structure": {"cell": {"a": 7.481, "c": 18.653}, "sites": [["Cs", "2b", 0, 0, 0.25], ["Cs", "4f", "1/3", "2/3", 0.076], ["Cr", "4f", "1/3", "2/3", 0.6605], ["Br", "6h", 0.5124, 0.0248, 0.25], ["Br", "12k", 0.174, 0.348, 0.5895]], "relaxed_in": "r²SCAN+U+rVV10 (U = 1 eV on Cr)", "starting_structure": "a measured one from the Crystallography Open Database"}, "values": {"gap_slope_with_pressure_meV_per_GPa": -50.2, "gap_slope_with_log_volume_eV": 0.77, "least_direct_gap_slope_with_log_volume_eV": 0.72, "log_moment_slope_with_log_volume": 0.07, "hydrostatic_bulk_modulus_GPa": 15.3}, "ground_state": {"method": "r²SCAN+U+rVV10", "program": "dft", "energy_above_hull_meV_per_atom": 0, "band_gap_eV": 2.07, "magnetic_order": "antiferromagnetic"}, "notes_on_the_results": {"notes": ["With 2% less and more volume (steps of 0.02 in ln V), and the shape and atoms relaxed, in the same magnetic order, the pressure changes by +0.33 and −0.28 GPa, which is a bulk modulus of 15.3 GPa. Each 1% of volume changes a by 0.31% and c by 0.37%.", "The r²SCAN+U+rVV10 gap changes by −15 meV when squeezed and by +16 meV when stretched, so dE/d ln V is 0.77 eV and dE/dP is −50.2 meV per GPa.", "The least direct gap changes by −14 meV when squeezed and by +15 meV when stretched, so its dE/d ln V is 0.72 eV and its dE/dP is −47.0 meV per GPa.", "The integral of the spin density's size, which is 0.52 μB per atom, changes by −0.16% when squeezed and by +0.14% when stretched, so d ln m/d ln V is 0.07.", "A slope of under 1 eV in the volume is within the method's error, so even its sign is unsure."]}, "run_times": {"this_property": ["r²SCAN+U+rVV10 relaxation in a fixed cell, 6 runs (56 atoms, 30 k-points, spin-polarised): from 67 s (3 steps) to 2.0 min (4 steps) on 16 vCPUs (AMD EPYC), summing to 9.3 min.", "r²SCAN+U+rVV10 single point with band energies, 3 runs (56 atoms, 30 k-points, bands at 22 k-points, spin-polarised): 77 to 99 s each on 16 vCPUs (AMD EPYC), summing to 4.5 min.", "Together these used 3.7 vCPU-hours."]}}